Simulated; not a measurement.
{"formula": "Cu2InGaO4", "space_group": "P-3m1", "property": "point defect", "of": {"defect": "Mg on Cu's site"}, "method": {"name": "r²SCAN supercell at one k-point, searched from several starting structures in PBEsol, corrected for its size, and set against HSE06's band edges", "program": "VASP 6.6.1, with our DFT code for the band edges and the permittivity, and pydefect 0.10.1 for the correction"}, "notes": ["Charges from +1 to −1 were calculated, in a supercell of 96 atoms whose images lie 10.9 Å apart. There, at one mean-value k-point, away from Γ, VASP relaxed nine defect structures with PBEsol, and then, with r²SCAN, the best at each charge that the defect held. A relaxation stops, often at its first step in the second functional, once it is predicted to gain under 4 meV more in the first or 8 meV in the second, and that gain is counted. One that runs out of steps may have up to 50 meV left. The size correction (after Kumagai and Oba) uses a static permittivity of 6.7 to 11.0 by axis.", "Only the nearest neighbours are listed, so longer bonds may be left out.", "The remaining notes are on the crystal's structure and ground state.", "r²SCAN binds monovalent Cu in oxides too weakly against divalent Cu and the metal, by about 0.1 eV for each Cu atom in our test against measurement. So it makes Cu₂O unstable against CuO and Cu, though the real one is stable.", "r²SCAN puts Cu's and Ag's filled d levels too high, so such a compound's gap is typically 0.8 to 1.5 eV too narrow, and can close."], "caution": "Some of these results are doubtful; see the notes after them.", "values": {"host_band_gap_eV": 1.86, "stable_charges": [1, 0], "transition_levels": [{"charges": "+1/0", "above_valence_band_eV": 1.79, "below_conduction_band_eV": 0.08, "kind": "shallow donor"}], "formation_energy_with_fermi_level_at_valence_band_top_eV": {"+1": 1.28, "0": 3.07}, "formation_energy_with_fermi_level_in_mid_gap_eV": 2.21, "growth_for_these_energies": {"favours_the_defect": "most", "chemical_potentials_from_elements_at_0_K_eV": {"Mg": -4.67, "Cu": 0.0}, "in_equilibrium_with": ["the phases into which the crystal would decompose, in its place", "elemental Cu", "solid CuGaO₂ from the Materials Project", "solid MgGa₂O₄ from OQMD"]}}, "structure": {"cell": {"a": 3.132, "c": 11.548}, "sites": [["Cu", "2d", "1/3", "2/3", 0.2584], ["In", "1a", 0, 0, 0], ["Ga", "1b", 0, 0, 0.5], ["O", "2d", "1/3", "2/3", 0.0992], ["O", "2d", "1/3", "2/3", 0.4177]], "relaxed_in": "r²SCAN", "starting_structure": "a calculated one from the Open Quantum Materials Database"}, "ground_state": {"method": "r²SCAN", "program": "our DFT code", "energy_above_hull_meV_per_atom": 66, "magnetic_order": "none"}, "notes_on_the_results": {"notes": ["Aligned by the mean electrostatic potential, HSE06's valence-band top lies 0.80 eV below r²SCAN's, and its conduction-band bottom 0.24 eV above r²SCAN's, whose gap is 0.83 eV with the supercell's settings. Unless it is said below, a deep level stays put while those edges move, so its depth changes by that edge's shift.", "The level (+1/0) is shallow: no deeper state of its electron was found by a search that began in PBEsol, and a hydrogen-like model with a calculated band mass of 0.48 free-electron masses binds it by roughly 0.075 eV.", "At a charge of +1, it has 2 O at 1.89 Å, where Cu had 2 O at 1.84 Å, and lies 0.5 Å off the site.", "These energies put the crystal 66 meV per atom above its competing phases of other formulas, so it is taken as level with them, which narrows the chemical potentials' range or fixes them.", "At a charge of −1 the extra electrons spread widely from each of the search's usual starting structures that settled in PBEsol, whose conduction band lies too low. So three distorted starting structures were relaxed again at a k-point where that band lies 0.85 eV higher. None gave a settled structure with those electrons localised in the gap. A DX centre isn't ruled out.", "O₂ is taken as no richer than at 1000 K and 1 bar, and all else is at 0 K. No growth is in equilibrium with so unstable a crystal. Its own atoms' chemical potentials are on average 0.07 eV higher than those that are used, and one element's may be many times that, which would shift the formation energies, but not the levels."], "on_the_method": {"known_error": "Twenty donors' levels were 0.15 eV from measured ones on average, but the seven deeper than 0.1 eV were 0.4 off and the worst 1.4; formation energies were 0.5 eV off for Schottky and Frenkel pairs, nearly all in halides, and a like calculation of neutral oxygen vacancies was 0.8 eV off."}}, "run_times": {"this_property": ["Our DFT code, r²SCAN single point (8 atoms, 144 k-points): 7 s on 4 vCPUs (Intel Xeon Platinum 8488C).", "Our DFT code, HSE06 single point with band energies (8 atoms, 225 k-points, bands at 3 k-points): 48 s on 16 vCPUs (AMD EPYC).", "Our DFT code, r²SCAN single point with band energies (8 atoms, 225 k-points, bands at 4 k-points): 7 s on 4 vCPUs (AMD EPYC).", "Our DFT code, r²SCAN DFPT Γ-point phonons, permittivity and Born charges with their ground state (8 atoms, 225 k-points, further k-points of its own for the field's response): 33 s on 16 vCPUs (AMD EPYC).", "pydefect, finite-size charge corrections, 7 runs: 2 to 3 s each on 4 vCPUs (Intel Xeon), summing to 15 s.", "Its runs, timed or not, include those on the perfect crystal, and any on an element, but not those behind its hull of competing phases."]}}